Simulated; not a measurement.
{"formula": "RbK2GeF8", "space_group": "P2/m", "property": "refractive index and optical absorption", "method": {"name": "r²SCAN by independent particles, moved to HSE06's gap, without excitons, local fields, phonons or spin–orbit coupling", "program": "dft", "known_error": "We have no test on magnets, and in our tests on 54 other crystals with direct gaps over 1.2 eV, it missed the refractive index measured below the gap by 3% on average."}, "notes": ["In a magnet one shift for all transitions is crude, and those within an ion's own shell, which colour many such crystals, are missing.", "The onsets share the error of HSE06's gap. We have no test on such magnets, and in our tests on 44 magnetic insulators of 3d metals HSE06 missed the measured gap by 0.7 eV on average.", "The remaining notes are on the crystal's structure and ground state.", "Where the moments lie on non-metals, the gap in r²SCAN can be far narrower than a hybrid functional's.", "r²SCAN can choose the wrong magnetic order, or give one to a crystal that really has none."], "caution": "Some of these results are doubtful; see the notes after them.", "values": {"refractive_index_at_long_wavelengths": 1.43, "electronic_permittivity": 2.05, "refractive_index_at_589_nm": 1.44, "refractive_index_at_589_nm_by_polarisation": {"along b": 1.39, "nearly perpendicular to the ab plane": 1.39, "at 5° from a": 1.54}, "birefringence_at_long_wavelengths": 0.125, "birefringence_at_589_nm": 0.15, "abbe_number": 42, "onset_of_direct_absorption_at_1_per_μm_eV": 4.56, "onset_above_band_gap_eV": 0.01, "onset_of_direct_absorption_at_10_per_μm_eV": 4.75, "direct_absorption_at_589_nm_per_μm": 0, "efficiency_of_an_ideal_solar_cell_0.5_μm_thick_by_direct_absorption_percent": 0.0}, "structure": {"cell": {"a": 4.755, "b": 5.537, "c": 7.595, "beta": 106.83}, "sites": [["Rb", "1a", 0, 0, 0], ["K", "2n", 0.402, 0.5, 0.7001], ["Ge", "1c", 0, 0, 0.5], ["F", "2m", 0.3127, 0, 0.7056], ["F", "2n", 0.1966, 0.5, 0.9857], ["F", "4o", 0.1639, 0.2322, 0.3953]], "relaxed_in": "r²SCAN", "starting_structure": "a calculated one from the Alexandria database"}, "ground_state": {"method": "r²SCAN", "program": "dft", "energy_above_hull_meV_per_atom": 17, "magnetic_order": "antiferromagnetic"}, "notes_on_the_results": {"notes": ["Every transition is moved up by 1.94 eV, which makes the least direct gap 4.56 eV, as in HSE06. That is also its band gap, to within 0.02 eV.", "The transition across r²SCAN's least direct gap is weak: its Kane energy 2|p|²/m is 0.05 eV, as a mean over polarisations. No transition at that point up to 3.0 eV higher has a mean Kane energy of 1 eV.", "Some polarisation reaches 1 per μm at 4.56 eV, but from 6.29 to 9.58 eV none does, and only at 9.77 eV do they all. The first polarisation lies at 6° from a and the last perpendicular to the ab plane, 84° apart. In between, the strongest absorption falls back to 0.00 per μm, at 7.11 eV.", "Up to 12 eV, the mean ε₂, smoothed by 0.1 eV, has peaks of 1.4 at 4.8 eV, 2.3 at 5.8 eV and 0.76 at 11.0 eV.", "A weaker band lies below the main absorption, and the onset at 1 per μm may be either's."]}, "run_times": {"this_property": ["HSE06 single point with band energies (24 atoms, 24 k-points, bands at 5 k-points, spin-polarised): 96 s on 16 vCPUs (Intel Xeon).", "r²SCAN single point with independent-particle optics (24 atoms, 96 k-points, 48-point k-mesh for the optics, 176 bands, k·p interpolation between the k-points, spin-polarised): 88 s on 16 vCPUs (Intel Xeon).", "r²SCAN single point with independent-particle optics (24 atoms, 96 k-points, 1 k-point for the optics, 40 empty bands, spin-polarised): 40 s on 16 vCPUs (Intel Xeon).", "Together these used 60 vCPU-minutes."]}}